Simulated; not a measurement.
{"material": "ScPt on 6H-SiC(0001)", "family": "contacts to silicon carbide", "design": {"semiconductor": "6H-SiC", "face": "(0001)", "contact": "ScPt"}, "name": "ScPt on 6H-SiC(0001)", "semiconductor": "6H-SiC", "semiconductor_face": "(0001)", "contact": "ScPt", "contact_structure": "relaxed from COD 1523662", "contact_space_group": "Pm-3m", "spin": "none, so any magnetic order is left out", "terminating_element": null, "segregated_element": null, "method": "Periodic cells of alternating semiconductor and contact, each with two interfaces and its own orientation of the contact, which takes the strain. The learned potential PET-MAD chose each cell's endings and arrangement. Our DFT code then relaxed all but the semiconductor's middle in r²SCAN (PAW, 480 eV). A barrier joins r²SCAN's Fermi level to the bulk's HSE06 band edges through the electrostatic potential in that middle, with spin–orbit coupling in the valence edge. It is the named face's, and the interface energy is the mean of that face's and the opposite one's. The interface energy is against the bulk semiconductor and the strained contact, whose strain energy is the learned potential's, at the chemical potentials given, which are in the middle of any range that is left free, and against the pure element for any added atoms. That with no reservoir has each cell at the potentials that favour it least, of those that the two crystals allow. A relaxation has settled once its forces are under 0.12 eV/Å and the next step promises under 0.03 eV, or once they are under 0.35 eV/Å and two steps have gained under 0.03 eV.", "check_against_measurements": {"summary": "This method failed its comparison with measurements on such contacts. Against 8 published barriers of cleanly laid or reacted contacts on bare 6H-SiC, it was 0.39 eV off (root mean square), and 0.18 eV too high on average. Seven more, on oxygen-covered 3C-SiC, were 0.71 eV too low. Over all 15, the difference between two contacts was 0.51 eV off, which is worse than the 0.41 eV of predicting none, and had the right sign in only 12 of 23 pairs that differ by 0.2 eV or more. Most compounds, and interface energies, are unchecked. The calculated gaps are 0.11 to 0.14 eV under the measured ones in Hara's thesis (Kyoto University). So these values are this method's, and aren't known to be a real contact's.", "properties": {}}, "notes": ["on this polar face the barrier is rough, as the potential's slope in the semiconductor's middle is followed in a straight line to the face", "every interface is clean and at 0 K; the search lets the outer 3 to 4 Å of each crystal mix, which for a reactive metal can take up most or all of the contact, as that may be only 11 Å thick", "the search is short and can miss the lowest arrangement, and the barriers have no image lowering or band bending", "the k-mesh is shifted to leave out the zone's centre, so states at a band's very edge aren't sampled; a negative barrier means that the Fermi level lies in the band, and its size is rough", "VASP supplied the band edges' small steps from the k-mesh to the true extrema, and the spin–orbit shift", "the search could add or remove outer atoms, so the element that meets the contact needn't be the one that usually ends this face"], "electron_barrier_eV": 1.3, "hole_barrier_eV": 1.61, "hse06_band_gap_eV": 2.91, "interface_energy_J_per_m2": 1.62, "interface_energy_with_no_reservoir_J_per_m2": 2.49, "values_are": "means over the cells", "cells_without_a_result": 0, "barrier_standard_error_eV": 0.19, "barrier_standard_error_is": "from the 0.27 eV by which such a contact's cells usually scatter", "chemical_potentials_against_the_elements_eV": {"Si": -0.36, "C": -0.36, "Sc": -1.32, "Pt": -1.32}, "cells": [{"contact_face": "(111)", "contact_strains_percent": [1.2, 1.2], "area_angstrom2": 57.4, "formula": "C56Pt23Sc20Si62", "electron_barrier_eV": 1.44, "hole_barrier_eV": 1.47, "interface_energy_J_per_m2": 1.49, "rough_electron_barrier_at_the_opposite_face_eV": 1.64, "k_mesh": [4, 4, 1], "largest_force_eV_per_angstrom": 0.097, "relaxation_settled": true, "thickest_mixed_layer_angstrom": 0.3, "contact_atoms": 43, "contact_atoms_over_3.6_angstrom_from_the_semiconductors": 26, "structure_from_the_learned_potential": {"lattice_angstrom": [[-1.538, 7.993, 0.0], [-6.153, -5.329, 0.0], [-1.463, -5.211, 35.546]], "species": ["Pt", "Pt", "Pt", "Sc", "Sc", "Sc", "Pt", "Pt", "Pt", "Pt", "Sc", "Sc", "Si", "Si", "Si", "Si", "Si", "C", "C", "C", "C", "C", "C", "C", "Si", "Si", "Si", "Si", "Si", "Si", "Si", "C", "C", "C", "C", "C", "C", "C", "Si", "Si", "Si", "Si", "Si", "Si", "Si", "C", "C", "C", "C", "C", "C", "C", "Si", "Si", "Si", "Si", "Si", "Si", "Si", "C", "C", "C", "C", "C", "C", "C", "Si", "Si", "Si", "Si", "Si", "Si", "Si", "C", "C", "C", "C", "C", "C", "C", "Si", "Si", "Si", "Si", "Si", "Si", "Si", "C", "C", "C", "C", "C", "C", "C", "Si", "Si", "Si", "Si", "Si", "Si", "Si", "C", "C", "C", "C", "C", "C", "C", "Si", "Si", "Si", "Si", "Si", "Si", "Si", "C", "C", "C", "C", "C", "C", "C", "Si", "Si", "Si", "Si", "Si", "Si", "Si", "Pt", "Si", "Pt", "Pt", "Pt", "Sc", "Sc", "Sc", "Pt", "Pt", "Pt", "Sc", "Sc", "Sc", "Pt", "Pt", "Pt", "Sc", "Sc", "Sc", "Pt", "Pt", "Pt", "Sc", "Sc", "Sc", "Pt", "Pt", "Pt", "Sc", "Sc", "Sc"], "cartesian_positions_angstrom": [[-5.719, -1.643, -13.809], [-1.161, -0.971, -13.222], [-4.291, 2.607, -13.21], [-3.441, -2.58, -12.535], [-1.596, 1.707, -12.426], [-6.323, 0.751, -12.228], [-3.644, 0.017, -11.786], [-2.815, 4.302, -11.344], [-6.337, 3.418, -11.158], [-6.067, -1.869, -11.114], [-1.492, -0.916, -10.269], [-3.612, 1.998, -10.048], [-4.707, 4.684, -9.784], [-4.31, -1.136, -9.75], [-0.354, 1.582, -9.722], [-1.247, 4.782, -9.697], [-6.416, 1.657, -9.602], [-1.542, -0.891, -7.904], [-4.616, 4.422, -7.889], [-3.104, 1.789, -7.87], [-1.509, 4.453, -7.865], [-4.597, -0.897, -7.88], [-6.178, -3.564, -7.868], [-6.156, 1.782, -7.772], [-3.044, 0.017, -7.284], [-3.075, 5.363, -7.277], [-1.58, 2.658, -7.266], [-0.05, -0.018, -7.231], [-4.627, -2.68, -7.251], [-4.598, 2.661, -7.208], [-6.124, -0.01, -7.204], [-4.618, -2.67, -5.356], [-6.144, -0.006, -5.328], [-3.078, 0.0, -5.355], [-4.618, 2.67, -5.324], [-0.008, 0.002, -5.332], [-1.539, 2.67, -5.356], [-3.076, 5.325, -5.361], [-6.16, -3.551, -4.723], [-1.541, 4.438, -4.723], [-4.604, -0.891, -4.72], [-6.159, 1.78, -4.714], [-1.545, -0.89, -4.728], [-3.074, 1.773, -4.727], [-4.612, 4.444, -4.721], [-6.153, -3.553, -2.831], [-1.538, 4.441, -2.831], [-4.615, -0.888, -2.831], [-6.153, 1.776, -2.831], [-1.538, -0.888, -2.831], [-3.077, 1.776, -2.831], [-4.615, 4.441, -2.831], [-1.538, 0.888, -2.204], [-3.077, 3.553, -2.204], [-6.153, -1.776, -2.204], [-1.538, 6.217, -2.204], [-3.077, -1.776, -2.204], [-4.615, 0.888, -2.204], [-6.153, 3.553, -2.204], [-1.538, 0.888, -0.317], [-3.077, 3.553, -0.317], [-6.153, -1.776, -0.317], [-1.538, 6.217, -0.317], [-3.077, -1.776, -0.317], [-4.615, 0.888, -0.317], [-6.153, 3.553, -0.317], [-4.615, -2.664, 0.314], [-6.153, 0.0, 0.314], [-3.077, 0.0, 0.314], [-4.615, 2.664, 0.314], [0.0, 0.0, 0.314], [-1.538, 2.664, 0.314], [-3.077, 5.329, 0.314], [-4.615, -2.664, 2.206], [-6.153, 0.0, 2.206], [-3.077, 0.0, 2.206], [-4.615, 2.664, 2.206], [0.0, 0.0, 2.206], [-1.538, 2.664, 2.206], [-3.077, 5.329, 2.206], [-1.538, 0.888, 2.831], [-3.077, 3.553, 2.831], [-6.153, -1.776, 2.831], [-1.538, 6.217, 2.831], [-3.077, -1.776, 2.831], [-4.615, 0.888, 2.831], [-6.153, 3.553, 2.831], [-1.538, 0.889, 4.711], [-3.076, 3.562, 4.726], [-6.159, -1.774, 4.717], [-1.535, 6.222, 4.718], [-3.084, -1.778, 4.726], [-4.613, 0.884, 4.717], [-6.148, 3.549, 4.726], [-6.151, -3.552, 5.335], [-1.536, 4.453, 5.355], [-4.627, -0.89, 5.354], [-6.145, 1.768, 5.353], [-1.541, -0.889, 5.335], [-3.077, 1.78, 5.335], [-4.616, 4.442, 5.368], [-3.074, 1.777, 7.214], [-1.54, -0.886, 7.213], [-6.154, -3.553, 7.213], [-4.638, -0.892, 7.25], [-1.534, 4.464, 7.251], [-6.137, 1.759, 7.249], [-4.616, 4.442, 7.278], [-3.088, -0.005, 7.825], [-7.681, 2.659, 7.819], [-1.537, 2.678, 7.824], [-4.639, -2.664, 7.884], [-4.6, 2.646, 7.882], [-3.068, 5.352, 7.885], [-6.154, -0.001, 7.943], [-3.107, -0.011, 9.685], [-1.535, 2.696, 9.684], [-7.667, 2.649, 9.675], [-4.67, -2.677, 9.799], [-4.575, 2.629, 9.799], [-3.066, 5.386, 9.802], [-6.156, -0.002, 9.93], [-4.618, 4.444, 10.304], [-2.978, 1.736, 10.38], [-1.551, -0.775, 10.376], [-6.237, -3.619, 10.378], [-4.57, -0.906, 10.501], [-1.581, 4.412, 10.499], [-6.16, 1.824, 10.481], [-1.543, 0.9, 12.266], [-4.623, 4.461, 12.579], [-3.779, -1.155, 12.809], [-2.234, 3.831, 12.791], [-6.354, 2.712, 12.75], [-5.841, -2.697, 13.542], [-3.994, 1.65, 13.538], [-2.544, 6.411, 13.498], [-6.182, -0.016, 14.5], [-4.624, 4.488, 14.931], [-1.659, 0.955, 15.052], [-2.073, 3.597, 15.651], [-3.646, -0.859, 15.675], [-6.68, 2.647, 15.511], [-4.131, 1.856, 16.516], [-5.646, -2.722, 16.457], [-2.561, 6.241, 16.311], [-1.572, 0.974, 17.659], [-4.723, 4.471, 17.608], [-6.202, -0.01, 17.322], [-6.663, 2.556, 18.213], [-2.121, 3.586, 18.553], [-3.814, -0.742, 18.529], [-4.188, 1.857, 19.44], [-5.739, -2.528, 19.445], [-2.674, 6.302, 19.136], [-1.676, 1.145, 20.508], [-4.671, 4.708, 20.4], [-6.331, 0.114, 20.164], [-6.748, 2.865, 21.02], [-2.136, 3.672, 21.362], [-3.703, -0.761, 21.354]]}, "structure_relaxed_in_r2scan": {"lattice_angstrom": [[-1.538, 7.993, 0.0], [-6.153, -5.329, 0.0], [-1.533, -5.222, 35.523]], "species": ["Pt", "Pt", "Pt", "Sc", "Sc", "Sc", "Pt", "Pt", "Pt", "Pt", "Sc", "Sc", "Si", "Si", "Si", "Si", "Si", "C", "C", "C", "C", "C", "C", "C", "Si", "Si", "Si", "Si", "Si", "Si", "Si", "C", "C", "C", "C", "C", "C", "C", "Si", "Si", "Si", "Si", "Si", "Si", "Si", "C", "C", "C", "C", "C", "C", "C", "Si", "Si", "Si", "Si", "Si", "Si", "Si", "C", "C", "C", "C", "C", "C", "C", "Si", "Si", "Si", "Si", "Si", "Si", "Si", "C", "C", "C", "C", "C", "C", "C", "Si", "Si", "Si", "Si", "Si", "Si", "Si", "C", "C", "C", "C", "C", "C", "C", "Si", "Si", "Si", "Si", "Si", "Si", "Si", "C", "C", "C", "C", "C", "C", "C", "Si", "Si", "Si", "Si", "Si", "Si", "Si", "C", "C", "C", "C", "C", "C", "C", "Si", "Si", "Si", "Si", "Si", "Si", "Si", "Pt", "Si", "Pt", "Pt", "Pt", "Sc", "Sc", "Sc", "Pt", "Pt", "Pt", "Sc", "Sc", "Sc", "Pt", "Pt", "Pt", "Sc", "Sc", "Sc", "Pt", "Pt", "Pt", "Sc", "Sc", "Sc", "Pt", "Pt", "Pt", "Sc", "Sc", "Sc"], "cartesian_positions_angstrom": [[-5.664, -1.629, -13.786], [-1.144, -0.976, -13.201], [-4.303, 2.618, -13.236], [-3.442, -2.59, -12.52], [-1.6, 1.669, -12.454], [-6.315, 0.755, -12.223], [-3.678, 0.02, -11.738], [-2.841, 4.305, -11.33], [-6.468, 3.419, -11.166], [-6.132, -1.87, -11.118], [-1.472, -0.915, -10.266], [-3.507, 2.007, -10.019], [-4.748, 4.63, -9.785], [-4.343, -1.173, -9.754], [-0.39, 1.609, -9.688], [-1.27, 4.776, -9.692], [-6.329, 1.646, -9.621], [-1.532, -0.886, -7.926], [-4.617, 4.422, -7.894], [-3.089, 1.788, -7.853], [-1.507, 4.463, -7.863], [-4.595, -0.898, -7.893], [-6.183, -3.558, -7.857], [-6.156, 1.784, -7.781], [-3.039, 0.012, -7.285], [-3.074, 5.367, -7.278], [-1.571, 2.666, -7.246], [-0.046, -0.014, -7.226], [-4.625, -2.679, -7.244], [-4.595, 2.659, -7.214], [-6.124, -0.006, -7.202], [-4.616, -2.668, -5.352], [-6.142, -0.004, -5.328], [-3.076, -0.004, -5.36], [-4.618, 2.672, -5.328], [-0.007, 0.002, -5.333], [-1.539, 2.674, -5.346], [-3.077, 5.326, -5.364], [-6.159, -3.551, -4.72], [-1.54, 4.441, -4.72], [-4.603, -0.889, -4.718], [-6.155, 1.782, -4.714], [-1.545, -0.889, -4.724], [-3.076, 1.773, -4.725], [-4.612, 4.443, -4.72], [-6.153, -3.553, -2.831], [-1.538, 4.441, -2.831], [-4.615, -0.888, -2.831], [-6.153, 1.776, -2.831], [-1.538, -0.888, -2.831], [-3.077, 1.776, -2.831], [-4.615, 4.441, -2.831], [-1.538, 0.888, -2.204], [-3.077, 3.553, -2.204], [-6.153, -1.776, -2.204], [-1.538, 6.217, -2.204], [-3.077, -1.776, -2.204], [-4.615, 0.888, -2.204], [-6.153, 3.553, -2.204], [-1.538, 0.888, -0.317], [-3.077, 3.553, -0.317], [-6.153, -1.776, -0.317], [-1.538, 6.217, -0.317], [-3.077, -1.776, -0.317], [-4.615, 0.888, -0.317], [-6.153, 3.553, -0.317], [-4.615, -2.664, 0.314], [-6.153, 0.0, 0.314], [-3.077, 0.0, 0.314], [-4.615, 2.664, 0.314], [0.0, 0.0, 0.314], [-1.538, 2.664, 0.314], [-3.077, 5.329, 0.314], [-4.615, -2.664, 2.206], [-6.153, 0.0, 2.206], [-3.077, 0.0, 2.206], [-4.615, 2.664, 2.206], [0.0, 0.0, 2.206], [-1.538, 2.664, 2.206], [-3.077, 5.329, 2.206], [-1.538, 0.888, 2.831], [-3.077, 3.553, 2.831], [-6.153, -1.776, 2.831], [-1.538, 6.217, 2.831], [-3.077, -1.776, 2.831], [-4.615, 0.888, 2.831], [-6.153, 3.553, 2.831], [-1.538, 0.888, 4.714], [-3.075, 3.558, 4.727], [-6.157, -1.776, 4.718], [-1.536, 6.22, 4.719], [-3.083, -1.778, 4.728], [-4.614, 0.884, 4.718], [-6.149, 3.548, 4.728], [-6.152, -3.554, 5.338], [-1.534, 4.45, 5.353], [-4.626, -0.89, 5.353], [-6.146, 1.767, 5.354], [-1.54, -0.89, 5.338], [-3.077, 1.777, 5.337], [-4.615, 4.44, 5.364], [-3.075, 1.774, 7.216], [-1.539, -0.887, 7.217], [-6.154, -3.555, 7.218], [-4.634, -0.892, 7.25], [-1.532, 4.458, 7.25], [-6.141, 1.761, 7.252], [-4.615, 4.44, 7.276], [-3.086, -0.005, 7.834], [-7.685, 2.659, 7.833], [-1.538, 2.672, 7.832], [-4.638, -2.665, 7.885], [-4.601, 2.643, 7.884], [-3.065, 5.349, 7.885], [-6.154, -0.001, 7.94], [-3.102, -0.011, 9.696], [-1.535, 2.688, 9.696], [-7.676, 2.647, 9.697], [-4.659, -2.676, 9.802], [-4.582, 2.629, 9.8], [-3.064, 5.369, 9.8], [-6.154, -0.001, 9.94], [-4.616, 4.439, 10.3], [-2.99, 1.738, 10.395], [-1.554, -0.802, 10.394], [-6.226, -3.608, 10.388], [-4.566, -0.9, 10.5], [-1.574, 4.403, 10.495], [-6.168, 1.824, 10.483], [-1.536, 0.882, 12.269], [-4.624, 4.419, 12.582], [-3.726, -1.186, 12.793], [-2.239, 3.806, 12.78], [-6.36, 2.714, 12.765], [-5.847, -2.669, 13.493], [-3.99, 1.624, 13.488], [-2.526, 6.383, 13.495], [-6.174, -0.003, 14.563], [-4.607, 4.528, 14.897], [-1.621, 0.91, 14.998], [-2.088, 3.584, 15.604], [-3.659, -0.849, 15.641], [-6.666, 2.652, 15.519], [-4.13, 1.858, 16.522], [-5.653, -2.666, 16.437], [-2.602, 6.2, 16.376], [-1.57, 0.988, 17.601], [-4.732, 4.506, 17.57], [-6.208, 0.014, 17.352], [-6.67, 2.612, 18.214], [-2.131, 3.598, 18.446], [-3.77, -0.689, 18.536], [-4.182, 1.895, 19.417], [-5.739, -2.518, 19.411], [-2.651, 6.329, 19.163], [-1.693, 1.113, 20.448], [-4.666, 4.722, 20.334], [-6.292, 0.122, 20.177], [-6.749, 2.876, 21.012], [-2.158, 3.649, 21.298], [-3.749, -0.768, 21.342]]}}, {"contact_face": "(111)", "contact_strains_percent": [-0.7, -0.7], "area_angstrom2": 73.8, "formula": "C81Pt28Sc24Si89", "electron_barrier_eV": 1.15, "hole_barrier_eV": 1.76, "interface_energy_J_per_m2": 1.76, "rough_electron_barrier_at_the_opposite_face_eV": 1.69, "k_mesh": [4, 4, 1], "largest_force_eV_per_angstrom": 0.097, "relaxation_settled": true, "thickest_mixed_layer_angstrom": 0.0, "contact_atoms": 52, "contact_atoms_over_3.6_angstrom_from_the_semiconductors": 32, "structure_from_the_learned_potential": {"lattice_angstrom": [[9.23, 0.0, 0.0], [-4.615, 7.993, 0.0], [5.085, -2.948, 37.411]], "species": ["Sc", "Sc", "Sc", "Sc", "Pt", "Pt", "Pt", "Pt", "Sc", "Sc", "Pt", "Pt", "Pt", "Pt", "Sc", "Sc", "Si", "Si", "Si", "Si", "Si", "Si", "Si", "C", "C", "C", "C", "C", "C", "C", "C", "C", "Si", "Si", "Si", "Si", "Si", "Si", "Si", "Si", "Si", "C", "C", "C", "C", "C", "C", "C", "C", "C", "Si", "Si", "Si", "Si", "Si", "Si", "Si", "Si", "Si", "C", "C", "C", "C", "C", "C", "C", "C", "C", "Si", "Si", "Si", "Si", "Si", "Si", "Si", "Si", "Si", "C", "C", "C", "C", "C", "C", "C", "C", "C", "Si", "Si", "Si", "Si", "Si", "Si", "Si", "Si", "Si", "C", "C", "C", "C", "C", "C", "C", "C", "C", "Si", "Si", "Si", "Si", "Si", "Si", "Si", "Si", "Si", "C", "C", "C", "C", "C", "C", "C", "C", "C", "Si", "Si", "Si", "Si", "Si", "Si", "Si", "Si", "Si", "C", "C", "C", "C", "C", "C", "C", "C", "C", "Si", "Si", "Si", "Si", "Si", "Si", "Si", "Si", "Si", "C", "C", "C", "C", "C", "C", "C", "C", "C", "Si", "Si", "Si", "Si", "Si", "Si", "Si", "Si", "Si", "C", "C", "C", "C", "C", "C", "C", "C", "C", "Si", "Si", "Si", "Si", "Si", "Si", "Si", "Si", "Si", "Si", "Pt", "Pt", "Pt", "Pt", "Sc", "Sc", "Sc", "Sc", "Pt", "Pt", "Pt", "Pt", "Sc", "Sc", "Sc", "Sc", "Pt", "Pt", "Pt", "Pt", "Sc", "Sc", "Sc", "Sc", "Pt", "Pt", "Pt", "Pt", "Sc", "Sc", "Sc", "Sc", "Pt", "Pt", "Pt", "Pt"], "cartesian_positions_angstrom": [[1.856, 5.096, -16.421], [-0.389, 1.208, -16.414], [4.076, 1.214, -16.38], [-2.818, 5.195, -16.229], [-2.767, 7.83, -15.581], [4.15, 3.828, -15.581], [-0.465, 3.844, -15.62], [2.015, 7.734, -15.64], [6.402, 2.198, -14.458], [-0.231, 6.693, -14.453], [3.147, 1.74, -13.731], [-0.134, 0.833, -13.74], [2.264, 5.007, -13.737], [-2.112, 4.773, -13.592], [4.676, 6.175, -12.811], [0.177, 3.438, -12.783], [4.787, 0.787, -12.306], [3.476, 3.567, -12.265], [1.725, 0.534, -12.271], [1.568, 6.594, -12.202], [7.37, 0.665, -12.206], [-1.621, 6.504, -12.121], [5.864, 3.48, -12.12], [0.005, 3.547, -10.492], [4.611, 6.218, -10.434], [3.087, 3.548, -10.4], [4.621, 0.884, -10.401], [1.545, 0.88, -10.403], [1.522, 6.232, -10.359], [7.667, 0.891, -10.362], [-1.535, 6.222, -10.299], [6.149, 3.546, -10.299], [1.514, 4.423, -9.829], [-0.001, 1.802, -9.83], [-1.498, 4.416, -9.792], [3.074, 1.775, -9.782], [3.104, 7.087, -9.76], [-3.119, 7.091, -9.748], [4.605, 4.484, -9.746], [0.001, 7.112, -9.713], [6.146, 1.769, -9.713], [1.538, 4.44, -7.906], [-0.001, 1.775, -7.907], [3.079, 1.774, -7.887], [-1.53, 4.435, -7.881], [3.076, 7.105, -7.864], [-3.084, 7.107, -7.858], [4.609, 4.445, -7.857], [6.147, 1.77, -7.844], [0.002, 7.112, -7.844], [1.533, 2.666, -7.263], [0.004, 5.321, -7.244], [-1.531, 2.663, -7.244], [-0.004, 0.005, -7.241], [3.069, 5.328, -7.24], [-3.072, 5.326, -7.24], [3.069, 0.001, -7.233], [4.609, 2.668, -7.233], [1.544, 7.989, -7.218], [-0.003, 0.002, -5.344], [7.693, 2.663, -5.347], [6.154, 5.327, -5.344], [-1.541, 7.995, -5.341], [1.536, 2.664, -5.358], [0.001, 5.327, -5.347], [1.539, 7.992, -5.332], [4.611, 2.664, -5.341], [3.072, 5.328, -5.344], [3.077, 7.104, -4.718], [6.153, 1.777, -4.719], [4.613, 4.442, -4.721], [-3.079, 7.105, -4.721], [0.001, 1.777, -4.722], [-1.538, 4.44, -4.721], [-0.001, 7.104, -4.719], [3.073, 1.778, -4.721], [1.538, 4.439, -4.722], [3.077, 7.105, -2.831], [6.153, 1.776, -2.831], [4.615, 4.441, -2.831], [-3.077, 7.105, -2.831], [0.0, 1.776, -2.831], [-1.538, 4.441, -2.831], [0.0, 7.105, -2.831], [3.077, 1.776, -2.831], [1.538, 4.441, -2.831], [1.538, 6.217, -2.204], [4.615, 0.888, -2.204], [3.077, 3.553, -2.204], [4.615, 6.217, -2.204], [7.692, 0.888, -2.204], [6.153, 3.553, -2.204], [-1.538, 6.217, -2.204], [1.538, 0.888, -2.204], [0.0, 3.553, -2.204], [1.538, 6.217, -0.317], [4.615, 0.888, -0.317], [3.077, 3.553, -0.317], [4.615, 6.217, -0.317], [7.692, 0.888, -0.317], [6.153, 3.553, -0.317], [-1.538, 6.217, -0.317], [1.538, 0.888, -0.317], [0.0, 3.553, -0.317], [0.0, 0.0, 0.314], [7.692, 2.664, 0.314], [6.153, 5.329, 0.314], [-1.538, 7.993, 0.314], [1.538, 2.664, 0.314], [0.0, 5.329, 0.314], [1.538, 7.993, 0.314], [4.615, 2.664, 0.314], [3.077, 5.329, 0.314], [0.0, 0.0, 2.206], [7.692, 2.664, 2.206], [6.153, 5.329, 2.206], [-1.538, 7.993, 2.206], [1.538, 2.664, 2.206], [0.0, 5.329, 2.206], [1.538, 7.993, 2.206], [4.615, 2.664, 2.206], [3.077, 5.329, 2.206], [1.538, 6.217, 2.831], [4.615, 0.888, 2.831], [3.077, 3.553, 2.831], [4.615, 6.217, 2.831], [7.692, 0.888, 2.831], [6.153, 3.553, 2.831], [-1.538, 6.217, 2.831], [1.538, 0.888, 2.831], [0.0, 3.553, 2.831], [1.538, 6.226, 4.722], [4.615, 0.889, 4.712], [3.083, 3.549, 4.722], [4.615, 6.218, 4.738], [7.685, 0.885, 4.722], [6.146, 3.55, 4.722], [-1.538, 6.226, 4.722], [1.545, 0.886, 4.722], [0.001, 3.553, 4.709], [3.074, 7.107, 5.366], [6.141, 1.77, 5.353], [4.615, 4.438, 5.367], [-3.074, 7.108, 5.366], [-0.001, 1.77, 5.323], [-1.544, 4.445, 5.322], [-0.0, 7.12, 5.352], [3.089, 1.77, 5.353], [1.545, 4.445, 5.322], [1.546, 4.447, 7.194], [-0.0, 1.769, 7.194], [-1.546, 4.447, 7.193], [6.131, 1.765, 7.25], [-0.0, 7.132, 7.25], [3.099, 1.765, 7.251], [3.073, 7.108, 7.279], [-3.075, 7.108, 7.278], [4.614, 4.441, 7.279], [-0.001, 5.341, 7.779], [1.547, 2.66, 7.779], [7.682, 2.661, 7.78], [-3.066, 5.325, 7.883], [3.066, 5.325, 7.884], [-0.0, 0.013, 7.883], [-1.543, 7.993, 7.93], [4.615, 2.671, 7.931], [1.541, 7.993, 7.93], [-0.001, 5.352, 9.621], [1.555, 2.655, 9.62], [7.674, 2.656, 9.622], [-3.047, 5.313, 9.806], [-0.0, 0.035, 9.807], [3.045, 5.312, 9.812], [-1.557, 7.985, 9.892], [4.614, 2.685, 9.892], [1.554, 7.986, 9.892], [-1.454, 4.394, 10.294], [1.45, 4.391, 10.292], [-0.0, 1.877, 10.294], [-0.001, 7.05, 10.456], [3.026, 1.808, 10.46], [6.203, 1.808, 10.457], [3.14, 7.07, 10.52], [4.617, 4.516, 10.523], [-3.141, 7.068, 10.521], [0.007, 3.561, 12.15], [4.625, 6.224, 12.491], [2.33, 2.222, 12.718], [6.938, 2.227, 12.707], [0.008, 6.225, 12.71], [2.36, 4.906, 13.166], [0.022, 0.849, 13.169], [-2.341, 4.913, 13.194], [4.626, 0.894, 13.256], [4.622, 3.608, 14.448], [2.371, 7.523, 14.389], [-2.343, 7.525, 14.448], [0.014, 3.559, 14.494], [4.624, 6.221, 15.296], [6.903, 2.213, 15.38], [2.336, 2.213, 15.412], [0.006, 6.256, 15.386], [-2.269, 4.873, 16.054], [0.002, 0.912, 16.009], [2.297, 4.888, 16.007], [4.623, 0.9, 16.042], [2.334, 7.545, 17.151], [4.598, 3.621, 17.2], [-2.367, 7.544, 17.201], [-0.001, 3.564, 17.295], [4.591, 6.239, 18.292], [6.869, 2.306, 18.238], [-0.09, 6.24, 18.244], [2.278, 2.244, 18.325], [4.567, 0.926, 19.044], [2.3, 4.889, 19.111], [-0.002, 0.903, 19.112], [-2.341, 4.914, 19.136], [2.244, 7.596, 19.868], [4.579, 3.541, 20.142], [-2.306, 7.603, 20.142], [0.039, 3.54, 20.104]]}, "structure_relaxed_in_r2scan": {"lattice_angstrom": [[9.23, 0.0, 0.0], [-4.615, 7.993, 0.0], [5.036, -2.959, 37.418]], "species": ["Sc", "Sc", "Sc", "Sc", "Pt", "Pt", "Pt", "Pt", "Sc", "Sc", "Pt", "Pt", "Pt", "Pt", "Sc", "Sc", "Si", "Si", "Si", "Si", "Si", "Si", "Si", "C", "C", "C", "C", "C", "C", "C", "C", "C", "Si", "Si", "Si", "Si", "Si", "Si", "Si", "Si", "Si", "C", "C", "C", "C", "C", "C", "C", "C", "C", "Si", "Si", "Si", "Si", "Si", "Si", "Si", "Si", "Si", "C", "C", "C", "C", "C", "C", "C", "C", "C", "Si", "Si", "Si", "Si", "Si", "Si", "Si", "Si", "Si", "C", "C", "C", "C", "C", "C", "C", "C", "C", "Si", "Si", "Si", "Si", "Si", "Si", "Si", "Si", "Si", "C", "C", "C", "C", "C", "C", "C", "C", "C", "Si", "Si", "Si", "Si", "Si", "Si", "Si", "Si", "Si", "C", "C", "C", "C", "C", "C", "C", "C", "C", "Si", "Si", "Si", "Si", "Si", "Si", "Si", "Si", "Si", "C", "C", "C", "C", "C", "C", "C", "C", "C", "Si", "Si", "Si", "Si", "Si", "Si", "Si", "Si", "Si", "C", "C", "C", "C", "C", "C", "C", "C", "C", "Si", "Si", "Si", "Si", "Si", "Si", "Si", "Si", "Si", "C", "C", "C", "C", "C", "C", "C", "C", "C", "Si", "Si", "Si", "Si", "Si", "Si", "Si", "Si", "Si", "Si", "Pt", "Pt", "Pt", "Pt", "Sc", "Sc", "Sc", "Sc", "Pt", "Pt", "Pt", "Pt", "Sc", "Sc", "Sc", "Sc", "Pt", "Pt", "Pt", "Pt", "Sc", "Sc", "Sc", "Sc", "Pt", "Pt", "Pt", "Pt", "Sc", "Sc", "Sc", "Sc", "Pt", "Pt", "Pt", "Pt"], "cartesian_positions_angstrom": [[1.908, 5.101, -16.439], [-0.331, 1.248, -16.425], [4.059, 1.251, -16.391], [-2.773, 5.199, -16.242], [-2.738, 7.819, -15.542], [4.204, 3.837, -15.535], [-0.401, 3.864, -15.574], [2.173, 7.675, -15.538], [6.405, 2.178, -14.48], [-0.202, 6.713, -14.478], [3.255, 1.684, -13.688], [-0.135, 0.832, -13.756], [2.232, 4.975, -13.749], [-2.1, 4.769, -13.587], [4.606, 6.198, -12.82], [0.177, 3.419, -12.783], [4.833, 0.764, -12.274], [3.427, 3.571, -12.255], [1.696, 0.572, -12.268], [1.579, 6.559, -12.196], [7.398, 0.664, -12.196], [-1.691, 6.501, -12.13], [5.83, 3.553, -12.126], [-0.001, 3.549, -10.483], [4.608, 6.217, -10.43], [3.085, 3.545, -10.392], [4.628, 0.878, -10.387], [1.546, 0.882, -10.4], [1.519, 6.23, -10.355], [7.666, 0.892, -10.356], [-1.545, 6.23, -10.313], [6.137, 3.549, -10.31], [1.508, 4.42, -9.824], [-0.001, 1.806, -9.826], [-1.504, 4.42, -9.797], [3.074, 1.774, -9.776], [3.099, 7.088, -9.757], [-3.124, 7.096, -9.744], [4.598, 4.482, -9.739], [-0.004, 7.107, -9.71], [6.148, 1.775, -9.71], [1.537, 4.44, -7.903], [-0.001, 1.774, -7.904], [3.078, 1.772, -7.882], [-1.535, 4.437, -7.886], [3.074, 7.104, -7.863], [-3.086, 7.108, -7.857], [4.607, 4.444, -7.854], [6.147, 1.774, -7.843], [-0.002, 7.109, -7.843], [1.532, 2.666, -7.262], [0.0, 5.319, -7.246], [-1.531, 2.666, -7.247], [-0.006, 0.005, -7.241], [3.068, 5.328, -7.24], [-3.076, 5.327, -7.241], [3.068, 0.002, -7.233], [4.607, 2.668, -7.233], [1.541, 7.991, -7.223], [-0.004, 0.003, -5.344], [7.693, 2.664, -5.348], [6.154, 5.328, -5.344], [-1.541, 7.995, -5.34], [1.536, 2.665, -5.357], [0.0, 5.327, -5.348], [1.537, 7.993, -5.335], [4.611, 2.664, -5.34], [3.071, 5.329, -5.343], [3.076, 7.105, -4.719], [6.153, 1.777, -4.72], [4.613, 4.442, -4.722], [-3.079, 7.106, -4.722], [-0.0, 1.777, -4.723], [-1.538, 4.44, -4.722], [-0.002, 7.104, -4.72], [3.073, 1.778, -4.721], [1.537, 4.439, -4.722], [3.077, 7.105, -2.831], [6.153, 1.776, -2.831], [4.615, 4.441, -2.831], [-3.077, 7.105, -2.831], [0.0, 1.776, -2.831], [-1.538, 4.441, -2.831], [0.0, 7.105, -2.831], [3.077, 1.776, -2.831], [1.538, 4.441, -2.831], [1.538, 6.217, -2.204], [4.615, 0.888, -2.204], [3.077, 3.553, -2.204], [4.615, 6.217, -2.204], [7.692, 0.888, -2.204], [6.153, 3.553, -2.204], [-1.538, 6.217, -2.204], [1.538, 0.888, -2.204], [0.0, 3.553, -2.204], [1.538, 6.217, -0.317], [4.615, 0.888, -0.317], [3.077, 3.553, -0.317], [4.615, 6.217, -0.317], [7.692, 0.888, -0.317], [6.153, 3.553, -0.317], [-1.538, 6.217, -0.317], [1.538, 0.888, -0.317], [0.0, 3.553, -0.317], [0.0, 0.0, 0.314], [7.692, 2.664, 0.314], [6.153, 5.329, 0.314], [-1.538, 7.993, 0.314], [1.538, 2.664, 0.314], [0.0, 5.329, 0.314], [1.538, 7.993, 0.314], [4.615, 2.664, 0.314], [3.077, 5.329, 0.314], [0.0, 0.0, 2.206], [7.692, 2.664, 2.206], [6.153, 5.329, 2.206], [-1.538, 7.993, 2.206], [1.538, 2.664, 2.206], [0.0, 5.329, 2.206], [1.538, 7.993, 2.206], [4.615, 2.664, 2.206], [3.077, 5.329, 2.206], [1.538, 6.217, 2.831], [4.615, 0.888, 2.831], [3.077, 3.553, 2.831], [4.615, 6.217, 2.831], [7.692, 0.888, 2.831], [6.153, 3.553, 2.831], [-1.538, 6.217, 2.831], [1.538, 0.888, 2.831], [0.0, 3.553, 2.831], [1.538, 6.224, 4.723], [4.615, 0.888, 4.713], [3.082, 3.549, 4.723], [4.615, 6.217, 4.736], [7.686, 0.886, 4.723], [6.148, 3.549, 4.722], [-1.537, 6.224, 4.722], [1.544, 0.886, 4.723], [0.001, 3.553, 4.709], [3.074, 7.107, 5.362], [6.142, 1.77, 5.352], [4.615, 4.438, 5.362], [-3.074, 7.107, 5.362], [0.0, 1.772, 5.325], [-1.542, 4.443, 5.324], [-0.0, 7.119, 5.352], [3.088, 1.77, 5.352], [1.542, 4.444, 5.325], [1.544, 4.445, 7.196], [-0.0, 1.771, 7.196], [-1.543, 4.444, 7.195], [6.135, 1.766, 7.25], [-0.0, 7.128, 7.249], [3.096, 1.766, 7.251], [3.074, 7.107, 7.272], [-3.074, 7.106, 7.27], [4.616, 4.439, 7.271], [0.0, 5.338, 7.794], [1.544, 2.661, 7.796], [7.685, 2.661, 7.794], [-3.064, 5.322, 7.88], [3.066, 5.323, 7.88], [0.001, 0.013, 7.879], [-1.542, 7.992, 7.928], [4.615, 2.67, 7.928], [1.542, 7.992, 7.927], [0.001, 5.343, 9.641], [1.55, 2.658, 9.642], [7.681, 2.657, 9.64], [-3.049, 5.314, 9.796], [0.002, 0.027, 9.794], [3.055, 5.315, 9.796], [-1.554, 7.985, 9.886], [4.615, 2.684, 9.886], [1.556, 7.984, 9.886], [-1.467, 4.4, 10.308], [1.474, 4.404, 10.307], [0.0, 1.851, 10.308], [0.001, 7.059, 10.448], [3.034, 1.802, 10.459], [6.195, 1.8, 10.447], [3.14, 7.07, 10.518], [4.618, 4.509, 10.516], [-3.134, 7.07, 10.515], [0.031, 3.541, 12.191], [4.626, 6.216, 12.474], [2.287, 2.236, 12.696], [6.99, 2.242, 12.667], [0.021, 6.159, 12.671], [2.387, 4.909, 13.203], [0.024, 0.815, 13.206], [-2.355, 4.92, 13.225], [4.633, 0.886, 13.219], [4.621, 3.617, 14.417], [2.359, 7.524, 14.384], [-2.353, 7.522, 14.421], [0.037, 3.538, 14.508], [4.604, 6.231, 15.316], [6.9, 2.221, 15.349], [2.353, 2.2, 15.391], [-0.005, 6.245, 15.354], [-2.294, 4.882, 16.096], [-0.004, 0.94, 16.123], [2.269, 4.869, 16.114], [4.641, 0.88, 16.027], [2.304, 7.559, 17.156], [4.612, 3.624, 17.2], [-2.36, 7.53, 17.202], [-0.024, 3.579, 17.308], [4.597, 6.234, 18.295], [6.852, 2.295, 18.224], [-0.09, 6.269, 18.238], [2.278, 2.249, 18.244], [4.542, 0.948, 19.063], [2.289, 4.892, 19.121], [-0.003, 0.911, 19.12], [-2.333, 4.917, 19.2], [2.232, 7.611, 19.847], [4.579, 3.574, 20.108], [-2.331, 7.594, 20.11], [0.057, 3.536, 20.108]]}}], "notes_on_the_results": {"notes": ["the search could add or remove atoms at the chemical potentials given, as if from a reservoir, and the interface energy includes what that gained; had the two crystals been their only source, with pure elements left over, the same cells would give 2.49 J/m², or less if those elements reacted in turn"]}, "run_times": ["structure search with the learned potential PET-MAD, 2 runs (161 to 222 atoms): 767 to 979 s each on 16 vCPUs (AMD EPYC).", "r²SCAN relaxation in our DFT code, 2 runs (161 to 222 atoms): 91 to 613 s each on 16 vCPUs (AMD EPYC, Intel Xeon).", "r²SCAN single point in our DFT code (161 atoms): 602 s on 16 vCPUs (Intel Xeon).", "r²SCAN single point in our DFT code (222 atoms): 424 s on 16 vCPUs (Intel Xeon)."]}